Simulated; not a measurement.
{"formula": "SrCrF5", "space_group": "P2_1/c", "property": "magnetic ground state among collinear orders", "method": {"name": "r²SCAN+U (U = 1 eV on Cr)", "program": "dft", "known_error": "On oxides and halides with a U in our tests, it told rightly whether a magnet has a net moment or is an antiferromagnet in 158 of 184, missed measured ordered moments by 0.3 μB on average, and gave an order to 10 of 11 that really have none. Its competing phases and elements may have used any of our builds. Put on one zero, their energies agreed within 0.13 meV per atom in nine of ten, but about one magnetic run in fifty ended in another state."}, "notes": ["The moments are spins alone, and a site's is that within a sphere whose radius is about 0.4 of its atom's shortest bond.", "In our tests on five chlorides and bromides, the gap in r²SCAN with a U was up to 1.5 eV too narrow. We have tested no fluoride, whose gap may be several eV too narrow."], "caution": "Some of these results are doubtful; see the notes after them.", "values": {"magnetic_order": "antiferromagnetic", "kind_of_order_is_decided_in_this_method": false, "net_moment_μB_per_formula_unit": 0.0, "site_moments_μB": {"Cr": [2.36, -2.36]}, "list_of_orders": [{"order": "spins opposed in all of the Cr–Cr pairs at 3.85 Å, all at 5.63 Å and 1/3 at 5.66 Å", "energy_meV_per_magnetic_atom": -1.0}, {"order": "the ground state's order (spins opposed in all of the Cr–Cr pairs at 3.85 Å, none at 5.63 Å and all at 5.66 Å)", "energy_meV_per_magnetic_atom": -1.0}, {"order": "spins opposed in all of the Cr–Cr pairs at 3.85 Å, none at 5.63 Å and 2/3 at 5.66 Å", "energy_meV_per_magnetic_atom": -1.0}, {"order": "spins opposed in all of the Cr–Cr pairs at 3.85 Å, all at 5.63 Å and none at 5.66 Å", "energy_meV_per_magnetic_atom": -0.9}, {"order": "parallel spins", "energy_meV_per_magnetic_atom": 0}]}, "structure": {"cell": {"a": 5.626, "b": 10.537, "c": 7.706, "beta": 109.51}, "sites": [["Sr", "4e", 0.0322, 0.0206, 0.2569], ["Cr", "4e", 0.3887, 0.2464, 0.5978], ["F", "4e", 0.1074, 0.1301, 0.5544], ["F", "4e", 0.155, 0.1159, 0.0079], ["F", "4e", 0.3394, 0.6443, 0.3624], ["F", "4e", 0.3619, 0.2096, 0.3406], ["F", "4e", 0.4003, 0.6071, 0.8177]], "relaxed_in": "r²SCAN+U (U = 1 eV on Cr)", "starting_structure": "a guess, made by putting other elements into a known structure and scaling its cell"}, "ground_state": {"method": "r²SCAN+U", "program": "dft", "energy_above_hull_meV_per_atom": 26}, "notes_on_the_results": {"notes": ["By their coarse meshes of k-points, the list's energies can be several meV off.", "The crystal lies 26 meV per atom above another structure of this formula, one built by analogy with a form of BaCrF₅, in space group P2_12_12_1.", "The magnetic order is undecided, since the lowest states are too close to rank with confidence. One of them has a net moment of 1.5 μB per formula unit, and the values are for another. Spins are opposed in all of the Cr–Cr pairs at 3.85 Å. The spins form alternating (1 0 −1) layers, 2.6 Å apart. The pairs that F bridges at over 140° are Cr–F–Cr at 3.85 Å (154°), all opposed.", "This is the lowest state found from 15 collinear starts. The list's distances and energies, per Cr, are from rougher runs with fewer k-points, on the structure relaxed from parallel spins. With the full k-points, and relaxed only where that promised a gain, this state lies 1.0 meV per Cr below parallel spins. Relaxing this order promised next to no gain, so its structure is the one to which the parallel start relaxed. The gap depends on the order: in r²SCAN+U and on the same k-points, another state, with a net moment of 1.5 μB per formula unit, has a gap that is 0.43 eV narrower. The list leaves out further states, from −0.5 up."]}}